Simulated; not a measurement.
{"formula": "Ca5Mg2Ni2", "space_group": "Cmce", "property": "optical response and colour of a metal", "method": {"name": "r²SCAN", "program": "dft", "known_error": "In our tests on 21 metals, its reflectance near 633 nm missed the measured one by 4 percentage points in the median, but by 19 to 28 in copper, TiN and AuAl₂, and in an earlier test by 38 in VN."}, "notes": ["The spectrum is that of independent particles, without local fields or spin–orbit coupling. The free electrons' damping isn't calculated, but taken as 0.1 eV. The transitions between bands are smeared by 0.1 eV, and their lifetimes, which would smooth peaks and dips, are left out.", "A reflectance is a flat surface's at normal incidence, and the colour is that of its mirror reflection in daylight. They and ε are means over polarisations. The film is free-standing and has that mean ε, and the sunlight is AM1.5G. The sphere is far smaller than the wavelength, and a value for a range is a mean over photon energy. The dip is the lowest clear local minimum from 390 to 750 nm, and its place is only rough.", "The lowest plasmon is taken as the first energy at which ε₁ rises through zero with an ε₂ under 2, or under 5 if that zero is sharp. The strongest peak of energy loss can lie far higher. Over 8 eV ε₁ often grazes zero, so the plasmon can be many eV wide, and another zero could have counted. Its energy hasn't been tested against measurement."], "structure": {"cell": {"a": 18.265, "b": 7.433, "c": 7.487}, "sites": [["Ca", "4a", 0, 0, 0], ["Ca", "16g", 0.1118, 0.1794, 0.3203], ["Mg", "8d", 0.2298, 0, 0], ["Ni", "8f", 0, 0.1066, 0.608]], "relaxed_in": "r²SCAN", "starting_structure": "a calculated one from the Alexandria database"}, "values": {"unscreened_plasma_energy_of_free_electrons_eV": 2.8, "least_unscreened_plasma_energy_over_polarisations_eV": 2.32, "polarisation_of_plasmon_and_onset": "along c", "lowest_plasmon_eV": 9.67, "interband_onset_eV": null, "reflectance_percent": {"450 nm": 55, "550 nm": 57, "633 nm": 63, "650 nm": 63}, "permittivity_at_633_nm": {"ε1": -7.6, "ε2": 10}, "dip_in_reflectance": {"wavelength_nm": 490, "reflectance_percent": 54}, "interband_ε2": {"0.5 eV": 100, "0.75 eV": 55, "1 eV": 28, "1.25 eV": 19, "1.5 eV": 14, "2 eV": 9.7, "3 eV": 6.4, "5 eV": 1.7}, "plasmonic_quality_−ε1/ε2_at_633_nm": 0.75, "colour_CIELAB": {"L*": 81, "a*": 3, "b*": 3, "C*": 4}, "sunlight_absorbed_by_an_opaque_piece_percent": 33, "daylight_through_a_10_nm_film_percent": 42, "width_of_hyperbolic_range_eV": 0.0, "absorption_of_a_small_sphere_in_water_um2_per_um3": {"400 to 700 nm": 31, "700 to 1350 nm": 6.2}, "mean_interband_ε2_from_800_to_2500_nm": 37}, "ground_state": {"method": "r²SCAN", "program": "dft", "energy_above_hull_meV_per_atom": 106, "magnetic_order": "none"}, "notes_on_the_results": {"notes": ["The free electrons' plasma energy is 2.80 eV (2.3 along a, 3.0 along b and 3.0 along c). The plasmon is given for light polarised along c, where the crystal conducts best. With the transitions between bands, the lowest plasmon lies at 9.67 eV, where that polarisation's ε₁ rises through zero and ε₂, with the free electrons' part, is 0.50.", "Up to 8 eV, the mean ε₂ of the transitions between bands has a local peak of 2.2 at 5.9 eV. For light polarised along c, the ε₂ of the transitions between bands is already over 1 at 0.3 eV, the lowest energy that is looked at, so no onset is given. A clear window, in which it stays under 1 just above the plasmon, is looked for only where the plasmon lies under 5 eV.", "At 633 nm, depending on the polarisation, it reflects 64% along a, 61% along b and 63% along c, a contrast of 4 points by the unrounded values.", "Between 0.5 and 5 eV, a small sphere of it in water absorbs with its most prominent peak at 4.24 eV, where its cross-section for each volume is 183 μm² per μm³ and ε is −2.8 + 1.9i for the polarisation that absorbs most. The sphere's plasmon needs ε₁ near −3.5 and a small ε₂."]}, "run_times": {"this_property": ["r²SCAN single point with independent-particle optics (18 atoms, 120 k-points, 60-point k-mesh for the optics, 316 bands, k·p interpolation between the k-points): 1.7 min on 16 vCPUs (Intel Xeon)."]}}